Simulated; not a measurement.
{"formula": "Rb3KSb2O5", "space_group": "Cm", "property": "Mössbauer parameters", "of": {"nucleus": "121Sb"}, "method": {"name": "r²SCAN", "program": "dft", "known_error": "In our tests its isomer shifts missed 16 measured ones by 0.5 mm/s on average, and its quadrupole couplings missed 83 measured ones of various elements, three of them Sb's, by 10% in the median."}, "notes": ["The parameters are for atoms at rest. Velocities are for the γ ray of 37.13 keV. The coupling is eQVzz, for the ground level's tabulated quadrupole moment Q of −543 mb (Stone, IAEA, INDC(NDS)-0833, 2021). A site's number counts its element's sites in the structure's order.", "The isomer shift is against InSb, from the density at the nucleus by a straight line that is fitted to the measured shifts of 16 sites. In our tests that line put InSb itself at +0.47 mm/s, and not at zero. How well it ranks similar crystals hasn't been tested.", "Spin–orbit coupling is left out, which can move the gradients at and beside Sb. In our tests it moved some heavy elements' by next to nothing, and Bi's in Bi₂Se₃ by over half.", "Where the asymmetry is near 1, the signs and Vzz's axis say little.", "The remaining notes are on the crystal's structure and ground state.", "The gap in r²SCAN is typically 20 to 30% too narrow, by our tests."], "values": {"sites": {"Sb1": {"isomer_shift_mm_per_s": 0.58, "quadrupole_coupling_mm_per_s": 14.45, "Vzz_1e21_V_per_m2": -33.0, "asymmetry": 0.82, "Vzz_axis": "at 55° to its shortest bond (to O)"}, "Sb2": {"isomer_shift_mm_per_s": 0.64, "quadrupole_coupling_mm_per_s": 14.31, "Vzz_1e21_V_per_m2": -32.6, "asymmetry": 0.82, "Vzz_axis": "at 56° to its shortest bond (to O)"}}, "mean_isomer_shift_mm_per_s": 0.61}, "structure": {"cell": {"a": 10.092, "b": 6.563, "c": 7.823, "beta": 97.57}, "sites": [["Rb", "2a", 0, 0, 0], ["Rb", "2a", 0.3303, 0, 0.2878], ["Rb", "2a", 0.659, 0, 0.6458], ["K", "2a", 0.6655, 0, 0.1466], ["Sb", "2a", 0.3014, 0, 0.809], ["Sb", "2a", 1.002, 0, 0.4567], ["O", "2a", 0.113, 0, 0.687], ["O", "4b", 0.0792, 0.2254, 0.3504], ["O", "4b", 0.2758, 0.2246, 0.9566]], "relaxed_in": "r²SCAN", "starting_structure": "a calculated one from the Open Quantum Materials Database"}, "ground_state": {"method": "r²SCAN", "program": "dft", "energy_above_hull_meV_per_atom": 13, "magnetic_order": "none"}, "notes_on_the_results": {"notes": ["By Löwdin's projections, Sb1's valence shell holds 1.52 s and 2.23 p electrons, of which the p orbital along the axis of Vzz holds 1.00 electrons, and the two across it 0.62 each on average; Sb2's valence shell holds 1.52 s and 2.22 p electrons, of which the p orbital along the axis of Vzz holds 1.00 electrons, and the two across it 0.61 each on average. These counts move charge from anions to cations, so they compare only between sites with like neighbours, and to about 0.03 electron. In our tests such counts followed large changes of a gradient, but not always those of about 10%. In a few test crystals an s electron was worth about −19 mm/s of shift, and a p electron +1."]}, "run_times": {"this_property": ["r²SCAN single point with electric field gradients (11 atoms, 144 k-points): 30 s on 4 vCPUs (Intel Xeon).", "r²SCAN single point (11 atoms, 144 k-points): 29 s on 4 vCPUs (Intel Xeon).", "Together these used 3.9 vCPU-minutes."]}}